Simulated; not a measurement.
{"material": "amorphous SiO₂/largely crystalline HfO₂ with an oxide layer of 50% Mo and 50% Yb", "family": "dipole layers between amorphous silica and largely crystalline hafnia", "design": {"dopant": "Yb", "codopant": "Mo", "share": 50}, "added_cations_1e14_per_cm2": {"Mo": 3.63, "Yb": 3.63}, "method": "Learned potentials made this structure. NEP89 quenched the two films, and PET-MAD relaxed them, and then, with every mass set to 25 u, melted the middle of the stack at 5000 K, held it at 3200 K for 4.5 ps, cooled it to 1400 K in 9 ps and then to 100 K, and relaxed it. r²SCAN in VASP at 420 eV (PAW, Γ point, dipole correction) then relaxed it for up to 12 steps, towards 0.12 eV/Å. Atoms tagged 0 stayed where the potentials put them, and those tagged 2 moved as one body. A threshold shift is the vacuum step of a blank, which is the same stack with a layer of HfO₂, less this stack's. The learned potential is poor for open 4f shells, so it melted Lu in place of Yb, and only the DFT relaxation tells the two apart. There Yb is trivalent, with its 4f electrons held in the core, so their levels are left out of the gap. Our DFT code has no PAW file of Eu, Gd or Yb with 4f in the core, so VASP calculated these cells. The undoped ones are our DFT code's.", "check_against_measurements": "This method missed its check: for six elements, differences between mean shifts were 0.32 V off, where 0.25 was allowed and predicting no change gives 0.44. That supports a large change's direction, and not its size. The other quantities are unchecked. No measured shift was compared for Mo. No measured shift was compared for Yb.", "limits": "There is no silicon channel, gate metal or fixed charge, and the layer was put at the interface by hand. The potentials have no explicit long-range electrostatics. PET-MAD's energies favour large dipoles more than r²SCAN's do, so it probably exaggerates differences between layers. The slab's free faces can set its gap. The melt's height is fixed by an assumed volume for each oxide, which the added thickness mostly repeats.", "note": "This is one small glass. Its step scatters from glass to glass by 0.6 to 1.2 V, depending on the layer, so only the mean of many is a prediction. A state's shares are of its weight inside VASP's PAW spheres, and another division would give other shares.", "zero_of_the_shifts": "The blank only adds HfO₂ to HfO₂, which should shift nothing, yet its vacuum step lies 0.26 ± 0.05 V from that of the stack with no layer, for an unknown cause. So the zero of these shifts is unsure by about that much, and those from the blank were mostly more negative than the measured ones. This layer's mean shift is negative from the blank and positive from the stack with no layer, so the calculation doesn't show which way it moves a threshold.", "threshold_shift_of_all_cells_V": {"mean": -0.118, "standard_error": 0.078, "cells": 128, "mean_from_the_stack_with_no_layer": 0.147}, "r2SCAN": {"vacuum_step_hafnia_less_silica_eV": -2.88, "slab_gap_eV": 1.711, "highest_filled_state_shares": {"O": 0.98, "Si": 0.01, "Hf": 0.0, "Mo": 0.01, "Yb": 0.01}, "lowest_empty_state_shares": {"O": 0.24, "Si": 0.01, "Hf": 0.04, "Mo": 0.71, "Yb": 0.0}, "threshold_shift_V": 1.236, "largest_force_left_eV_per_angstrom": 0.143, "dopants": {"Mo": {"effective_coordination_number": 4.36, "oxygen_bond_angstrom": 1.815, "share_of_its_oxygens_on_Si": 0.37, "share_of_its_oxygens_on_Hf": 0.37}, "Yb": {"effective_coordination_number": 5.31, "oxygen_bond_angstrom": 2.196, "share_of_its_oxygens_on_Si": 0.36, "share_of_its_oxygens_on_Hf": 0.41}}, "Si_O_Si_bridges": 41, "oxygens_on_one_Si": 15, "O_O_bonds": 0}, "structure_from_the_learned_potentials": {"cell_angstrom": [10.5, 10.5, 30.0], "elements": "O O O O O O Si Si Si O O O Si O Si Si Si Si O O O O O Si O O O Si O O Si O O O Si O O O Si O O Si O O O O O Si Si O Si O O O O O Si O O Si O Si O Si Si Si O O Si O O O O Hf Hf O Hf Hf O O Hf O O O Hf O O O O O O O Hf O Hf O O O O O Hf Hf O O O Hf Hf Hf O Hf O Hf O O O Hf O Hf O O O O O Hf O O O O O Hf O O Hf O Hf O O O Hf O O Hf Hf O O O Mo Yb O O O O Yb Mo Yb O O O O O O O O Yb Mo O O O O Mo", "tags": "11001100000011010001100001110101101101101100000100001011100001010101011112222112122221212122212121222122211211112112121221211112221211111111221211111111111111111111111111", "positions_angstrom": [[8.869, 7.45, 12.116], [3.75, 4.288, 12.894], [2.245, 6.961, 6.046], [9.739, 0.756, 5.259], [3.404, 9.381, 12.398], [7.621, 10.473, 9.79], [4.377, 3.445, 6.827], [8.325, 4.834, 6.608], [2.793, 5.748, 6.974], [3.972, 4.904, 6.195], [1.731, 2.239, 8.897], [9.006, 8.667, 5.587], [5.025, 3.361, 13.524], [3.917, 6.704, 18.768], [6.05, 4.673, 8.836], [8.798, 0.732, 10.685], [5.438, 9.182, 6.664], [8.047, 7.608, 6.384], [8.058, 1.578, 7.03], [1.506, 2.309, 11.623], [3.78, 8.322, 10.058], [2.16, 9.079, 7.797], [0.265, 2.458, 6.836], [9.608, 6.411, 8.618], [4.755, 3.789, 8.388], [6.894, 3.795, 9.863], [5.491, 5.834, 17.015], [3.604, 9.741, 10.852], [3.973, 8.956, 5.988], [7.916, 4.808, 11.958], [6.451, 1.424, 6.908], [8.218, 2.121, 11.33], [2.65, 6.445, 13.835], [10.213, 9.863, 7.466], [9.129, 5.861, 11.784], [9.996, 5.357, 13.137], [1.187, 9.284, 5.389], [5.533, 6.088, 9.504], [3.754, 5.893, 12.635], [9.506, 5.06, 7.72], [9.484, 5.889, 10.175], [2.01, 5.706, 15.232], [5.422, 9.258, 8.307], [1.712, 4.614, 7.446], [3.032, 2.526, 6.714], [6.487, 8.022, 6.257], [5.645, 2.652, 6.196], [4.038, 6.778, 9.721], [9.346, 2.083, 6.17], [3.34, 6.514, 8.287], [2.411, 8.58, 6.261], [6.914, 4.845, 7.454], [5.041, 10.488, 10.585], [8.411, 7.38, 7.993], [2.37, 0.186, 10.332], [10.206, 1.193, 9.989], [1.315, 1.481, 10.269], [0.404, 7.352, 8.39], [8.251, 6.157, 5.671], [1.647, 2.975, 7.468], [6.047, 0.08, 6.104], [4.241, 6.924, 17.118], [5.942, 1.275, 8.441], [7.29, 3.424, 11.372], [10.173, 9.781, 5.845], [6.046, 10.434, 9.326], [8.738, 3.546, 5.686], [5.146, 6.542, 13.122], [0.667, 8.96, 8.41], [6.036, 3.08, 12.312], [0.245, 9.215, 9.969], [0.621, 9.161, 13.26], [4.18, 2.114, 13.991], [2.059, 4.417, 23.208], [9.056, 4.411, 23.214], [0.308, 0.276, 22.917], [0.313, 7.001, 24.31], [7.314, 7.901, 20.599], [5.587, 9.328, 20.965], [7.31, 5.526, 22.93], [8.93, 0.183, 19.648], [7.31, 0.277, 22.924], [5.562, 5.857, 24.741], [0.292, 2.997, 22.726], [3.809, 1.748, 24.309], [7.465, 9.269, 19.096], [2.058, 0.608, 24.727], [6.001, 0.23, 17.024], [5.556, 3.045, 24.694], [2.084, 9.391, 21.118], [2.068, 8.301, 24.673], [3.826, 8.25, 22.721], [0.304, 1.749, 24.309], [0.266, 6.806, 18.919], [3.817, 7.003, 24.309], [9.062, 1.608, 21.143], [9.063, 8.298, 24.687], [3.664, 9.328, 19.139], [2.063, 5.861, 24.733], [2.051, 3.047, 24.676], [5.563, 9.662, 23.205], [0.343, 8.054, 20.565], [9.059, 0.603, 24.734], [3.812, 0.277, 22.915], [5.567, 8.299, 24.684], [7.484, 2.872, 20.605], [5.59, 10.284, 19.054], [5.562, 4.412, 23.217], [0.303, 9.692, 19.256], [3.665, 2.924, 20.574], [9.068, 4.235, 20.98], [5.625, 5.339, 19.163], [5.554, 0.602, 24.732], [1.888, 1.71, 20.594], [2.103, 6.898, 20.7], [7.307, 1.749, 24.316], [7.032, 1.22, 19.566], [9.058, 9.662, 23.207], [9.983, 1.769, 18.908], [9.066, 5.855, 24.738], [3.817, 2.998, 22.728], [9.268, 5.229, 16.96], [3.814, 5.525, 22.925], [2.18, 0.125, 19.443], [7.63, 3.894, 18.807], [5.503, 6.704, 20.726], [5.648, 3.884, 20.887], [9.05, 3.046, 24.692], [7.305, 2.996, 22.731], [2.061, 9.666, 23.201], [9.103, 6.895, 20.803], [0.309, 5.523, 22.924], [3.808, 7.951, 20.624], [1.196, 9.138, 15.983], [0.196, 2.865, 20.558], [7.328, 6.494, 19.036], [1.988, 4.161, 20.995], [9.046, 9.353, 21.138], [6.003, 6.248, 14.886], [3.868, 4.152, 19.035], [0.307, 8.248, 22.724], [7.315, 7.002, 24.316], [9.154, 5.602, 19.177], [7.316, 8.247, 22.726], [5.706, 4.327, 14.641], [0.944, 7.278, 11.499], [5.432, 9.394, 15.946], [2.553, 8.742, 14.08], [9.747, 0.921, 16.483], [3.434, 6.059, 11.08], [4.225, 1.241, 19.635], [9.417, 3.517, 15.132], [9.298, 3.051, 17.346], [9.572, 5.27, 15.03], [2.222, 2.678, 13.504], [1.742, 4.166, 14.999], [0.536, 6.418, 15.366], [4.029, 10.037, 15.136], [6.641, 8.579, 14.981], [8.017, 6.109, 14.778], [1.456, 1.043, 14.679], [5.167, 8.412, 17.546], [2.768, 6.095, 16.669], [2.011, 5.474, 19.081], [0.902, 0.347, 16.179], [1.948, 0.894, 17.545], [4.365, 7.547, 15.542], [9.175, 10.151, 11.809], [0.202, 4.133, 18.885], [10.363, 8.59, 11.762]]}, "structure_after_r2SCAN": {"cell_angstrom": [10.5, 10.5, 30.0], "elements": "O O O O O O Si Si Si O O O Si O Si Si Si Si O O O O O Si O O O Si O O Si O O O Si O O O Si O O Si O O O O O Si Si O Si O O O O O Si O O Si O Si O Si Si Si O O Si O O O O Hf Hf O Hf Hf O O Hf O O O Hf O O O O O O O Hf O Hf O O O O O Hf Hf O O O Hf Hf Hf O Hf O Hf O O O Hf O Hf O O O O O Hf O O O O O Hf O O Hf O Hf O O O Hf O O Hf Hf O O O Mo Yb O O O O Yb Mo Yb O O O O O O O O Yb Mo O O O O Mo", "tags": "11001100000011010001100001110101101101101100000100001011100001010101011112222112122221212122212121222122211211112112121221211112221211111111221211111111111111111111111111", "positions_angstrom": [[8.866, 7.378, 12.112], [3.817, 4.129, 12.812], [2.245, 6.961, 6.046], [9.739, 0.756, 5.259], [3.347, 9.424, 12.346], [7.63, 10.443, 9.77], [4.377, 3.445, 6.827], [8.325, 4.834, 6.608], [2.793, 5.748, 6.974], [3.972, 4.904, 6.195], [1.731, 2.239, 8.897], [9.006, 8.667, 5.587], [5.115, 3.227, 13.449], [4.047, 6.545, 18.505], [6.05, 4.673, 8.836], [8.825, 0.688, 10.64], [5.438, 9.182, 6.664], [8.047, 7.608, 6.384], [8.058, 1.578, 7.03], [1.522, 2.19, 11.594], [3.819, 8.267, 10.098], [2.16, 9.079, 7.797], [0.265, 2.458, 6.836], [9.608, 6.411, 8.618], [4.755, 3.789, 8.388], [6.927, 3.793, 9.831], [5.637, 5.684, 16.762], [3.616, 9.723, 10.799], [3.973, 8.956, 5.988], [7.925, 4.753, 11.954], [6.451, 1.424, 6.908], [8.306, 2.107, 11.261], [2.711, 6.285, 13.692], [10.213, 9.863, 7.466], [9.139, 5.804, 11.73], [10.113, 5.249, 12.968], [1.187, 9.284, 5.389], [5.554, 6.083, 9.513], [3.795, 5.724, 12.505], [9.506, 5.06, 7.72], [9.503, 5.864, 10.152], [2.058, 5.576, 15.074], [5.422, 9.258, 8.307], [1.712, 4.614, 7.446], [3.032, 2.526, 6.714], [6.487, 8.022, 6.257], [5.645, 2.652, 6.196], [4.049, 6.738, 9.702], [9.346, 2.083, 6.17], [3.34, 6.514, 8.287], [2.411, 8.58, 6.261], [6.914, 4.845, 7.454], [5.057, 10.47, 10.582], [8.411, 7.38, 7.993], [2.398, 0.138, 10.212], [10.229, 1.115, 9.931], [1.328, 1.41, 10.211], [0.404, 7.352, 8.39], [8.251, 6.157, 5.671], [1.647, 2.975, 7.468], [6.047, 0.08, 6.104], [4.385, 6.766, 16.884], [5.942, 1.275, 8.441], [7.332, 3.369, 11.315], [10.173, 9.781, 5.845], [6.055, 10.428, 9.315], [8.738, 3.546, 5.686], [5.208, 6.377, 12.923], [0.667, 8.96, 8.41], [6.074, 2.924, 12.206], [0.265, 9.175, 9.991], [0.562, 9.132, 13.294], [4.279, 2.011, 14.009], [2.178, 4.214, 22.853], [9.175, 4.208, 22.859], [0.426, 0.073, 22.562], [0.431, 6.798, 23.955], [7.438, 7.715, 20.263], [5.703, 9.128, 20.628], [7.429, 5.323, 22.574], [9.039, 0.004, 19.324], [7.429, 0.074, 22.568], [5.68, 5.654, 24.386], [0.41, 2.794, 22.37], [3.927, 1.545, 23.954], [7.587, 9.098, 18.787], [2.176, 0.405, 24.372], [6.104, 0.081, 16.735], [5.674, 2.842, 24.339], [2.206, 9.221, 20.782], [2.186, 8.098, 24.318], [3.945, 8.047, 22.366], [0.422, 1.546, 23.954], [0.387, 6.646, 18.609], [3.936, 6.8, 23.954], [9.18, 1.407, 20.836], [9.181, 8.095, 24.332], [3.781, 9.159, 18.81], [2.182, 5.658, 24.378], [2.169, 2.844, 24.32], [5.681, 9.459, 22.85], [0.465, 7.893, 20.223], [9.177, 0.4, 24.379], [3.93, 0.074, 22.56], [5.686, 8.096, 24.329], [7.605, 2.666, 20.281], [5.714, 10.107, 18.722], [5.68, 4.209, 22.862], [0.421, 9.565, 18.952], [3.783, 2.75, 20.233], [9.173, 4.039, 20.65], [5.795, 5.136, 18.856], [5.672, 0.399, 24.377], [1.997, 1.555, 20.243], [2.217, 6.743, 20.372], [7.425, 1.546, 23.961], [7.13, 1.031, 19.261], [9.176, 9.459, 22.852], [9.974, 1.676, 18.612], [9.184, 5.652, 24.383], [3.935, 2.795, 22.373], [9.363, 5.042, 16.757], [3.933, 5.322, 22.569], [2.328, -0.038, 19.135], [7.656, 3.735, 18.515], [5.639, 6.511, 20.406], [5.768, 3.677, 20.585], [9.168, 2.843, 24.337], [7.423, 2.792, 22.376], [2.179, 9.464, 22.846], [9.239, 6.73, 20.485], [0.427, 5.32, 22.568], [3.938, 7.765, 20.285], [1.333, 8.952, 15.928], [0.305, 2.688, 20.226], [7.472, 6.318, 18.74], [2.12, 3.985, 20.669], [9.161, 9.169, 20.8], [6.143, 6.154, 14.635], [4.01, 3.989, 18.725], [0.425, 8.045, 22.369], [7.433, 6.8, 23.961], [9.296, 5.436, 18.878], [7.435, 8.044, 22.371], [5.859, 4.232, 14.485], [0.991, 7.274, 11.559], [5.513, 9.23, 15.67], [2.522, 8.595, 13.94], [9.734, 0.684, 16.275], [3.398, 5.926, 10.982], [4.33, 1.053, 19.327], [9.454, 3.361, 14.893], [9.268, 2.882, 17.039], [9.688, 5.12, 14.822], [2.31, 2.514, 13.433], [1.69, 4.047, 14.861], [0.613, 6.332, 15.215], [4.045, 9.851, 14.972], [6.688, 8.415, 14.645], [8.155, 6.004, 14.598], [1.512, 0.852, 14.536], [5.353, 8.249, 17.293], [2.89, 5.912, 16.469], [2.14, 5.3, 18.77], [0.916, 0.152, 16.017], [1.95, 0.851, 17.324], [4.46, 7.384, 15.318], [9.169, 10.12, 11.796], [0.331, 3.979, 18.604], [10.342, 8.55, 11.77]]}, "run_times": ["melt and quench of 2 cells with the learned potential PET-MAD, 64 runs (170 atoms): 2,215 to 4,688 s each on 4 vCPUs (AMD EPYC, Intel Xeon).", "r²SCAN relaxation in VASP, 128 runs (170 atoms): 1,305 to 7,396 s each on 16 vCPUs (AMD EPYC, Intel Xeon).", "HSE06 single point in VASP, 4 runs (170 atoms): 1,923 to 3,424 s each on 16 vCPUs (AMD EPYC, Intel Xeon)."]}